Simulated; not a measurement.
{"molecule": "LaOF", "what": "The cross section and rate for the ionisation of fluorooxolanthanum by electrons, with its polarisability, in the gas", "formula": "FLaO", "about": "Each species is calculated as one molecule in vacuum, in its lowest form found. Molecules are chosen to fill series, and some have never been made.", "series": ["The ions of MOF, in the gas", "The ions of La(O)X, in the gas"], "method": {"structure": "The lowest form found of the neutral, a singlet, from starts that the learned potential OrbMol-v2 proposed. It was relaxed in ωB97X-D3(BJ), in PySCF.", "cross_section": "The binary-encounter-Bethe (BEB) model of Kim and Rudd (Phys. Rev. A 50, 3954), a formula with no fitted constant, on the binding and kinetic energies of Hartree–Fock orbitals from PySCF 2.15.1. Those are in def2-TZVP. The level with the largest share (94%) of the orbital that ωB97X-D3(BJ)'s ion lacks is moved to ωB97M-V's vertical ionisation energy, as is any that lies above that, and the others keep Hartree–Fock's energies, which are often too deep. The rates depend strongly on those levels, so they're rougher than the peak. It's the total over all the ions that a collision gives, but leaves out excitation followed by autoionisation. Orbitals of like energies are listed together. Atoms beyond Ne have that basis uncontracted, and SBKJC core potentials, after Huo and Kim (Chem. Phys. Lett. 319, 576). Ionisation from those cores is left out.", "on_G₀W₀'s_levels": "The same sum, on ωB97X-D3(BJ)'s orbitals in that basis, with their binding energies from PySCF's G₀W₀ (density-fitted, by analytic continuation), and with no level moved. Each estimates a band of the photoelectron spectrum, without spin–orbit coupling, though beyond about 20 eV a real band often breaks up into satellites. Levels that DFT puts deeper than 40 eV only keep DFT's energies, and are marked so. A level's make-up is Löwdin's, in the free atoms' orbitals.", "dipole_and_polarisability": "ωB97M-V without its VV10 term, in PySCF, with all electrons in x2c-TZVPPall and diffuse functions. The polarisability is the electronic part alone, from the dipole in small static fields."}, "checks_against_measurements": ["On 1 measured peak cross section of a transition metal's compound, BEB on Hartree–Fock's levels is off by 0.30 Å² (2.0%), but that is too few to judge. BEB on G₀W₀'s levels is off by 9.7%.", "The rates, and the cross sections away from the peak, aren't checked.", "On 23 measured first photoelectron bands of transition metals' compounds (mostly closed shells), G₀W₀ is off by a mean of 0.25 eV (2.6%) and at most 0.7 eV, which passes the limit of 5% that was set beforehand. Their deeper levels aren't checked.", "On 16 measured polarisabilities (of hydrides, halides, three metallocenes and OsO4), ωB97M-V is off by a mean of 0.31 Å³ (3.6%), which passes the limit of 6% that was set beforehand, as do its trends. It had no case like this one, so this counts as unchecked."], "vertical_ionisation_energy_eV": {"ωB97M-V": 8.81, "PBE0-D3(BJ)": 8.81, "r²SCAN-D4": 8.78, "B2GP-PLYP-D3(BJ)": 9.02, "CCSD(T)": 9.03}, "Hartree–Fock_orbitals_[binding_eV,kinetic_eV,electrons]": [[9.9, 56.8, 2, "moved to the ionisation energy"], [10.3, 51.5, 4], [14.5, 78.4, 6], [24.4, 50.0, 2], [27.1, 28.9, 2], [27.4, 24.2, 2], [33.0, 56.2, 2], [39.2, 101.5, 2], [48.2, 17.6, 2], [556.2, 794.7, 2], [711.9, 1013.4, 2]], "BEB_cross_section_Å²": {"10 eV": 0.144, "12 eV": 0.701, "15 eV": 1.61, "20 eV": 3.18, "30 eV": 5.24, "50 eV": 7.35, "70 eV": 8.04, "100 eV": 8.1, "200 eV": 6.8, "500 eV": 4.19, "1000 eV": 2.58}, "its_peak": {"eV": 86, "Å²": 8.16}, "BEB_rate_coefficient_for_Maxwellian_electrons_m³_per_s": {"kT = 2 eV": {"value": 3.2e-16, "with_the_methods'_highest_and_lowest_ionisation_energies": [3e-16, 3.3e-16]}, "kT = 3 eV": {"value": 2.2e-15, "with_the_methods'_highest_and_lowest_ionisation_energies": [2.1e-15, 2.2e-15]}, "kT = 5 eV": {"value": 1.2e-14, "with_the_methods'_highest_and_lowest_ionisation_energies": [1.2e-14, 1.2e-14]}, "kT = 10 eV": {"value": 5.7e-14, "with_the_methods'_highest_and_lowest_ionisation_energies": [5.6e-14, 5.7e-14]}}, "on_G₀W₀'s_levels": {"G₀W₀_levels_[binding_eV,kinetic_eV,electrons,make-up]": [[8.7, 59.0, 2, "73% O 2p"], [9.2, 55.3, 2, "79% O 2p"], [9.4, 51.1, 2, "79% O 2p"], [12.5, 78.2, 6, "90% F 2p"], [21.4, 60.1, 2, "44% O 2s, 42% La 5p"], [25.0, 31.7, 2, "90% La 5p"], [25.6, 24.2, 2, "99% La 5p"], [28.0, 48.3, 2, "48% La 5p, 42% O 2s"], [33.3, 99.4, 2, "87% F 2s"], [43.3, 17.4, 2, "96% La 5s", "DFT's"], [520.0, 793.9, 2, "100% O 1s", "DFT's"], [670.6, 1012.9, 2, "100% F 1s", "DFT's"]], "BEB_cross_section_Å²": {"10 eV": 0.316, "12 eV": 1.03, "15 eV": 2.31, "20 eV": 4.09, "30 eV": 6.46, "50 eV": 8.78, "70 eV": 9.47, "100 eV": 9.43, "200 eV": 7.82, "500 eV": 4.77, "1000 eV": 2.93}, "its_peak": {"eV": 82, "Å²": 9.54}, "BEB_rate_coefficient_for_Maxwellian_electrons_m³_per_s": {"kT = 2 eV": 4.9e-16, "kT = 3 eV": 3.1e-15, "kT = 5 eV": 1.6e-14, "kT = 10 eV": 7.1e-14}, "agreement": "Its first level, at 8.73 eV, is 1% below ωB97M-V's vertical ionisation energy. Its peak is 17% above that on Hartree–Fock's levels, and its rate at kT = 3 eV is 42% above theirs."}, "in_ωB97M-V": {"dipole_moment_D": 8.01, "mean_polarisability_Å³": 5.93}, "atoms_in_ωB97X-D3(BJ)_Å": "La 0.000 0.000 0.000; O -0.143 -1.901 0.243; F 1.795 0.842 0.928", "run_times": ["ωB97X-D3(BJ) relaxations of a neutral species, with its vibrations, and its single points in four functionals and with spin–orbit coupling, and its ions at that structure, its Hartree–Fock orbitals and its dipole in small fields, in PySCF (3 atoms): 206 s on 4 vCPUs (Intel Xeon).", "ωB97X-D3(BJ) single points of a neutral and its cation, with the neutral's Hartree–Fock orbitals and G0W0 levels, in PySCF (3 atoms): 17 s on 4 vCPUs (Intel Xeon)."]}